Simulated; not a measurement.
{"formula": "Sr2Zn3AlSi4", "space_group": "P-4m2", "property": "Bader charges", "method": {"name": "r²SCAN, with Bader's analysis of the density", "program": "our DFT code", "known_error": "In our tests on over 100 crystals, our DFT code's and VASP's mean charges of an element differed by 0.01 e in the median, and by about 0.3 e at most, in perchlorates, where our DFT code's match a calculation with all the electrons."}, "notes": ["Sites are numbered by element in the order of the structure's list, and are given only where an element's atoms differ by 0.05 e or more.", "A Bader charge is not an oxidation state: in a salt it's usually smaller, and in an alloy it also counts how the atoms share the space.", "Our own script averages the atoms' charges, and gives any maximum of the density on a bond between two like atoms of a non-metal or metalloid to those atoms.", "Electrons between the atoms, as in an electride, count as an atom's unless the density has a maximum there."], "values": {"mean_charges_e": {"Sr": 1.38, "Zn": -0.03, "Al": 1.6, "Si": -1.06}, "charges_of_unlike_sites_e": {"Zn1": 0.05, "Zn2": -0.07, "Si1": -0.54, "Si2": -0.54, "Si3": -1.59}, "mean_basin_volumes_Å3": {"Sr": 18.3, "Zn": 16.3, "Al": 9.6, "Si": 24.8}}, "structure": {"cell": {"a": 4.326, "c": 10.374}, "sites": [["Sr", "2g", 0, 0.5, 0.2567], ["Zn", "1a", 0, 0, 0], ["Zn", "2g", 0, 0.5, 0.6283], ["Al", "1b", 0.5, 0.5, 0], ["Si", "1c", 0.5, 0.5, 0.5], ["Si", "1d", 0, 0, 0.5], ["Si", "2g", 0, 0.5, 0.8665]], "relaxed_in": "r²SCAN", "starting_structure": "a calculated one from the Alexandria database"}, "ground_state": {"method": "r²SCAN", "program": "our DFT code", "energy_above_hull_meV_per_atom": 48, "magnetic_order": "none"}, "run_times": {"this_property": ["Our DFT code, r²SCAN single point with Bader charges (10 atoms, 432 k-points): 21 s on 4 vCPUs (AMD EPYC)."]}}